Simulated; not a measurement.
{"formula": "Ge8Te7Se", "space_group": "R3m", "property": "point defect", "of": {"defect": "As on Ge's site", "site": ["Ge", "3a", 0, 0, 0.4993]}, "method": {"name": "r²SCAN+rVV10 supercell at one k-point, searched from several starting structures in PBEsol, corrected for its size, and set against HSE06's band edges, with the energies from a larger supercell of 128 atoms at four k-points", "program": "VASP 6.6.1, with our DFT code for the band edges and the permittivity, and pydefect 0.10.1 for the correction", "known_error": "Twenty donors' levels were 0.15 eV from measured ones on average, but the seven deeper than 0.1 eV were 0.4 off and the worst 1.4; formation energies were 0.5 eV off for Schottky and Frenkel pairs, nearly all in halides, and a like calculation of neutral oxygen vacancies was 0.8 eV off; those tests had no larger supercell."}, "notes": ["Only the nearest neighbours are listed, so longer bonds may be left out."], "caution": "Some of these results are doubtful; see the notes after them.", "values": {"host_band_gap_eV": 0.62, "stable_charges": null, "transition_levels": [{"charges": "+1/0", "above_valence_band_eV": null, "below_conduction_band_eV": null}], "formation_energy_with_fermi_level_at_valence_band_top_eV": {"+1": 0.29, "0": null}, "formation_energy_with_fermi_level_in_mid_gap_eV": null, "growth_for_these_energies": {"favours_the_defect": "most", "chemical_potentials_from_elements_at_0_K_eV": {"As": -0.13, "Ge": -0.07}, "in_equilibrium_with": ["the phases into which the crystal would decompose, in its place", "solid GeTe from Alexandria", "solid GeSe₂ from the Materials Project", "solid GeAsSe from the Materials Project"]}, "unpaired_electrons": {"+1": 0, "0": 1}}, "structure": {"cell": {"a": 8.284, "c": 21.624}, "sites": [["Ge", "3a", 0, 0, 0], ["Ge", "3a", 0, 0, 0.4993], ["Ge", "9b", 0.1585, 0.8415, 0.8318], ["Ge", "9b", 0.1654, 0.8346, 0.334], ["Te", "3a", 0, 0, 0.2663], ["Te", "9b", 0.1665, 0.8335, 0.0991], ["Te", "9b", 0.1666, 0.8334, 0.5991], ["Se", "3a", 0, 0, 0.7716]], "relaxed_in": "r²SCAN+rVV10", "starting_structure": "an ordered model of a disordered alloy, made by putting other elements into a structure from the Materials Project or the Crystallography Open Database and relaxing it with the learned potential PET-OMat"}, "ground_state": {"method": "r²SCAN+rVV10", "program": "our DFT code", "energy_above_hull_meV_per_atom": 37, "magnetic_order": "none"}, "notes_on_the_results": {"notes": ["Charges from +1 to −1 were calculated, in a supercell of 64 atoms whose images lie 12.0 Å apart. There, at one mean-value k-point, away from Γ, VASP relaxed twelve defect structures with PBEsol, and then, with r²SCAN+rVV10, the best at each charge that the defect held. A relaxation stops, often at its first step in the second functional, once it is predicted to gain under 4 meV more in the first or 8 meV in the second, and that gain is counted. One that runs out of steps may have up to 50 meV left. The size correction (after Kumagai and Oba) uses a static permittivity of 32 to 88 by axis, from our DFT code's perturbation theory with r²SCAN. That functional gives this crystal a direct gap of only 0.50 eV, so the permittivity is a rough one, from a coarse k-mesh that avoids the points of high symmetry. Of three sites it is on the one that is lowest at a charge of +1, by 0.05 and 0.12 eV in PBEsol. Its other charges were started only there, and on another site its levels may differ. Of the four sites that Ge has, only three were calculated.", "Aligned by the mean electrostatic potential, HSE06's valence-band top lies 0.08 eV below r²SCAN+rVV10's, and its conduction-band bottom 0.11 eV above r²SCAN+rVV10's, whose gap is 0.43 eV with the supercell's settings. These values leave out spin–orbit coupling, which narrows the ground state's gap by 0.08 eV. Unless it is said below, a deep level stays put while those edges move, so its depth changes by that edge's shift.", "With r²SCAN+rVV10, VASP also relaxed the states that the first supercell counted, and that come within 1 eV of being stable, in a larger supercell, of 128 atoms whose images lie 16.6 Å apart, and corrected them likewise. That changed their energies by −0.04 eV at +1. Those relaxations had one k-point, and the energies are from a last single point on a shifted 2×2×2 mesh, which is four k-points. In the first supercell the perfect crystal's atoms relaxed by 0.11 Å (root mean square) from the structure that gives its band edges, and in the larger by only 0.01 Å. So the first move is taken to be an artefact of that cell's one k-point, and those changes include undoing it. The search for the defect's site and structures, and for the charges that it holds, was made in the first cell, so a lower site or state may have been missed, and the bond lengths that are given here are rough. The results include those changes, while the structures and the energy of any state that wasn't run there are the first cell's. Counting from the valence-band top, the first cell alone gave (+1/0) at 0.59 eV. Not all of that is settled.", "Not every state passed its checks in the larger supercell: at a charge of 0, a carrier spread further into the band's own states there; at a charge of −1, a carrier spread further into the band's own states there. So that cell gives no settled energy at a charge of 0 or −1. Any figure for those charges is only rough, and takes its change from the nearest states that passed, as −0.04 eV at 0 and −0.04 eV at −1. That leaves the list of stable charges, the formation energy in mid-gap and the level (+1/0) unsettled.", "At a charge of 0 the electron has a wide orbital made of the band's own states, so that electron's energy is counted from the conduction-band bottom, and moves with it from r²SCAN to HSE06.", "At a charge of +1, it has 6 Te at 2.67 to 3.38 Å, where Ge had 6 Te at 2.80 to 3.22 Å. At a charge of 0, with one unpaired electron and 30% of the atoms' spin on one As, it has 6 Te at 2.68 to 3.36 Å, where Ge had 6 Te at 2.80 to 3.22 Å.", "These energies put the crystal 37 meV per atom above its competing phases of other formulas, so it is taken as level with them, which narrows the chemical potentials' range or fixes them.", "This method gives each carrier all of its band edge's move from r²SCAN to HSE06, or none of it, though a carrier may really take a part. Carriers in a wide orbital are given all of it, which raises the calculated state by 0.2 eV at a charge of −1, and may be too much. That leaves the list of stable charges unsettled.", "These numbers aren't settled, and are only for information. The charges that came out stable are +1 and 0. With the Fermi level at the valence-band top, the formation energy came out at 0.87 eV at a charge of 0 and 1.59 eV at −1. Counted from the valence-band top, the runs put the level (+1/0) at 0.59 eV. In mid-gap the formation energy came out at 0.60 eV.", "The remaining notes are on the crystal's structure and ground state.", "In r²SCAN+rVV10, a gap as narrow as this crystal's is often half the real one, or less."]}, "run_times": {"this_property": ["Our DFT code, r²SCAN single point (16 atoms, 3×3×3 k-mesh): 13 s on 4 vCPUs (Intel Xeon 6975P-C).", "Our DFT code, r²SCAN single point (16 atoms, 98 k-points): 8 s on 16 vCPUs (AMD EPYC).", "Our DFT code, r²SCAN single point with band energies (16 atoms, 4×4×4 k-mesh, bands at 51 k-points): 17 s on 16 vCPUs (AMD EPYC).", "Our DFT code, r²SCAN single point with band energies, 4 runs (16 atoms, 4×4×4 k-mesh): from 19 s (bands at 4 k-points) to 55 s (bands at 25 k-points) on 4 vCPUs (Intel Xeon), summing to 2.6 min.", "Our DFT code, HSE06 single point with band energies (16 atoms, 50 k-points, bands at 3 k-points): 10 min on 16 vCPUs (Intel Xeon).", "Our DFT code, r²SCAN DFPT permittivity and Born charges with their ground state (16 atoms, 25 k-points): 45 min on 4 vCPUs (Intel Xeon Platinum 8488C).", "Our DFT code, r²SCAN DFPT Γ-point phonons with their ground state (16 atoms, 25 k-points): 39 min on 16 vCPUs (Intel Xeon).", "pydefect, finite-size charge corrections, 15 runs: 2 to 4 s each on 4 vCPUs, summing to 42 s.", "Its runs, timed or not, include those on the perfect crystal, and any on an element, but not those behind its hull of competing phases."]}}